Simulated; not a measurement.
{"formula": "V6AuSn", "space_group": "Amm2", "property": "Bader charges", "method": {"name": "r²SCAN, with Bader's analysis of the density", "program": "our DFT code", "known_error": "In our tests on over 100 crystals, our DFT code's and VASP's mean charges of an element differed by 0.01 e in the median, and by about 0.3 e at most, in perchlorates, where our DFT code's match a calculation with all the electrons."}, "notes": ["Sites are numbered by element in the order of the structure's list, and are given only where an element's atoms differ by 0.05 e or more.", "A Bader charge is not an oxidation state: in a salt it's usually smaller, and in an alloy it also counts how the atoms share the space.", "Our own script averages the atoms' charges, and gives any maximum of the density on a bond between two like atoms of a non-metal or metalloid to those atoms.", "Electrons between the atoms, as in an electride, count as an atom's unless the density has a maximum there.", "The values leave out spin–orbit coupling.", "The remaining notes are on the crystal's structure and ground state.", "r²SCAN can give a metal moments that are too large, or that the real one lacks, and can choose the wrong order.", "r²SCAN's large moments on V made several metals' volumes over 5% too large in our tests."], "caution": "The crystal's structure or ground state is in some doubt; see the notes after the results.", "structure": {"cell": {"a": 4.425, "b": 5.919, "c": 9.284}, "sites": [["V", "2a", 0, 0, 0], ["V", "2b", 0.5, 0, 0.2587], ["V", "4d", 0, 0.2391, 0.2244], ["V", "4e", 0.5, 0.2427, 0.0358], ["Au", "2a", 0, 0, 0.4716], ["Sn", "2b", 0.5, 0, 0.7869]], "relaxed_in": "r²SCAN", "starting_structure": "a calculated one from the Alexandria database"}, "values": {"mean_charges_e": {"V": 0.49, "Au": -1.75, "Sn": -1.16}, "charges_of_unlike_sites_e": {"V1": 0.4, "V2": 0.39, "V3": 0.52, "V4": 0.54}, "mean_basin_volumes_Å3": {"V": 12.5, "Au": 23.5, "Sn": 23.1}}, "ground_state": {"method": "r²SCAN", "program": "our DFT code", "energy_above_hull_meV_per_atom": 45, "magnetic_order": "antiferromagnetic"}, "notes_on_the_results": {"notes": ["The remaining notes are on the crystal's structure and ground state.", "The crystal's relaxation moved far from the starting structure.", "Against the structure on which the magnetic orders were first compared, the lowest one's relaxation strains the crystal by up to 4.5% and shifts atoms by up to 0.20 Å."]}, "run_times": {"this_property": ["Our DFT code, r²SCAN single point with Bader charges (16 atoms, 384 k-points, spin-polarised): 96 s on 16 vCPUs (AMD EPYC)."]}}